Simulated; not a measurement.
{"formula": "Mo3Al8", "space_group": "C2/m", "property": "barrier to an atom's migration", "of": {"atom": "Al", "mechanism": "vacancy", "path": "the easiest"}, "method": {"name": "r²SCAN in a supercell, on paths from nudged elastic bands in the learned potential PET-MAD", "program": "The DFT code, with UPET 0.3.1 and ASE 3.30 for the paths", "known_error": "For vacancies in eight pure metals in our tests, plain r²SCAN missed measured barriers by 0.12 eV on average."}, "notes": ["The barrier is the least energy, above the lowest form of one isolated vacancy, at which the hops that were found join into an endless path. The energy to make the vacancy, its binding to other defects, and zero-point motion are left out.", "The supercell has 55 atoms and repeats every 9.2 Å, with the crystal's lattice held. The vacancy is neutral, since the crystal comes out as a metal. If the real one has a gap, its vacancy may be charged, and have another barrier.", "The potential's own values and the size corrections come from structures that the learned potential PET-MAD relaxed and DFT didn't. The potential was trained on r²SCAN.", "Only hops between Al's own sites were tried, though in an alloy a path through another element's may be lower.", "Each energy has its own size correction, for the strain between the defect and its periodic copies, which the potential finds in a cell of 220 atoms.", "An element's sites are numbered in the order in which the structure lists them.", "Fixed settings of the search for hops, unless a run says otherwise: BFGS relaxes the defect's forms to 0.015 eV/Å or for 150 steps, whichever comes first. A band starts with 5 to 9 images between its ends, and has springs of 1 eV/Å² and the improved tangent. FIRE moves it to 0.3 eV/Å or for 25 steps, and then, with its top image climbing and looser limits for the others, to 0.04 eV/Å or for 80 steps. A band that passes a resting place is split there. A top image that hasn't settled is then moved on its own, by BFGS. A hop is given up if its ends relax to other places, if over 0.12 eV/Å is left on its top image, or if an atom jumps over 2.2 Å between images. In a larger cell BFGS relaxes each form and saddle to 0.01 eV/Å or for 110 steps, with a saddle kept from moving along its band. Any band still running 120 minutes into the search is stopped, and so is any relaxation at 180 minutes.", "Fixed settings of DFT's correction of a hop: it takes up to 10 quasi-Newton steps, which start from the potential's force constants and move no atom over 0.2 Å. They end once the next is predicted to change the energy by under 0.02 eV, or 0.06 after the last that is allowed, and that change is added. A saddle whose first forces reach 0.15 eV/Å (rms) is also tested by a step off it, if any step is left."], "caution": "Some of these results are doubtful; see the notes after them.", "structure": {"cell": {"a": 9.174, "b": 3.632, "c": 10.027, "beta": 100.9}, "sites": [["Mo", "2a", 0, 0, 0], ["Mo", "4i", 0.0947, 0, 0.6595], ["Al", "4i", 0.1865, 0, 0.2777], ["Al", "4i", 0.2723, 0, 0.9098], ["Al", "4i", 0.3681, 0, 0.5418], ["Al", "4i", 0.4604, 0, 0.1795]], "relaxed_in": "r²SCAN", "starting_structure": "a calculated one from the Materials Project"}, "values": {"barrier_eV": 0.74, "path_crosses_the_crystal": "along b", "hops_calculated_in_DFT": [{"between": "Al2 and Al2", "length_Å": 2.65, "saddle_above_the_lowest_form_eV": 0.74}], "energy_above_the_lowest_form_eV": {"Al4": 0.0, "Al2": 0.07}, "neighbours_of_the_moving_atom": {"at_the_limiting_saddle": "2 Mo at 2.55 Å and 6 Al at 2.65 to 2.95 Å", "nearest_other_atom_there": "Al at 3.53 Å", "nearest_Mo_there_had_they_not_moved": "2.47 Å", "nearest_Mo_when_it_is_on_its_lattice_site": "4 at 2.72 to 2.81 Å"}, "size_correction_in_the_barrier_eV": 0.01, "by_the_learned_potential_alone": {"barrier_eV": 0.7, "energies_along_the_limiting_hop_without_size_correction_eV": [0.0, 0.18, 0.52, 0.71, 0.55, 0.2, 0.0], "limiting_hop_bows_by_Å": 0.0}}, "ground_state": {"method": "r²SCAN", "program": "dft", "energy_above_hull_meV_per_atom": 0, "magnetic_order": "none"}, "notes_on_the_results": {"notes": ["As the potential relaxes it, without DFT, the vacancy is lowest at Al2. It is 0.03 eV higher at Al4, 0.41 eV higher at Al1 and 1.17 eV higher at Al3.", "On the potential's vacancy and saddle, r²SCAN found forces of 0.22 eV/Å (rms). Relaxing them in r²SCAN moved atoms by up to 0.04 Å. That took 1 step for the vacancy and 1 step for the saddle.", "By the potential alone, on structures that it relaxed and with its size corrections, joining hops into one network in the ab plane takes 0.33 eV more than its own easiest path.", "No barrier is given for all three directions, since one candidate hop's saddle wasn't reached or wasn't sought, and the learned potential's rough energy halfway along it leaves open that this hop gives a lower path.", "In the supercell the potential has 0.71 eV for the saddle that limits its own easiest path, and on the same structures, with no atom moved, a second potential, PET-OMat, has 0.66 eV.", "The search follows a limited number of forms and hops, and can miss a lower path. Of 20 candidate hops, 9 were followed to a saddle.", "The remaining notes are on the crystal's structure and ground state.", "The ground state's bands, in r²SCAN, touch or overlap only slightly, and that functional can close a real gap."]}, "run_times": {"this_property": ["The learned potential PET-MAD, relaxations and nudged elastic bands for a vacancy's hops (54 atoms, at least 9 paths, minima and saddles relaxed again with 219 atoms): 2.6 min on 16 vCPUs (AMD EPYC).", "The learned potential PET-MAD, finite-difference Hessian to precondition DFT's steps, 3 runs (54 atoms): 41 to 42 s each on 4 vCPUs (AMD EPYC), summing to 2.1 min.", "r²SCAN single point, 8 runs (54 atoms, 80 k-points): 39 to 83 s each on 16 vCPUs (AMD EPYC), summing to 6.6 min.", "Together these used 2.6 vCPU-hours."]}}